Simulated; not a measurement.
{"formula": "Y6Zn2Bi", "space_group": "Immm", "property": "optical response and colour of a metal", "method": {"name": "r²SCAN", "program": "dft", "known_error": "In our tests on 21 metals, its reflectance near 633 nm missed the measured one by 4 percentage points in the median, but by 19 to 28 in copper, TiN and AuAl₂, and in an earlier test by 38 in VN."}, "notes": ["The spectrum is that of independent particles, without local fields or spin–orbit coupling. The free electrons' damping isn't calculated, but taken as 0.1 eV. The transitions between bands are smeared by 0.1 eV, and their lifetimes, which would smooth peaks and dips, are left out.", "A reflectance is a flat surface's at normal incidence, and the colour is that of its mirror reflection in daylight. They and ε are means over polarisations. The film is free-standing and has that mean ε, and the sunlight is AM1.5G. The sphere is far smaller than the wavelength, and a value for a range is a mean over photon energy.", "The lowest plasmon is taken as the first energy at which ε₁ rises through zero with an ε₂ under 2, or under 5 if that zero is sharp. The strongest peak of energy loss can lie far higher. Over 8 eV ε₁ often grazes zero, so the plasmon can be many eV wide, and another zero could have counted. Its energy hasn't been tested against measurement."], "structure": {"cell": {"a": 9.42, "b": 9.732, "c": 11.032}, "sites": [["Y", "8l", 0, 0.2967, 0.2244], ["Y", "8m", 0.1936, 0, 0.1817], ["Y", "8n", 0.2927, 0.3114, 0], ["Zn", "4g", 0, 0.1402, 0], ["Zn", "4i", 0, 0, 0.3842], ["Bi", "2b", 0, 0.5, 0.5], ["Bi", "2d", 0.5, 0, 0.5]], "relaxed_in": "r²SCAN", "starting_structure": "a calculated one from the Alexandria database"}, "values": {"unscreened_plasma_energy_of_free_electrons_eV": 1.47, "least_unscreened_plasma_energy_over_polarisations_eV": 1.21, "polarisation_of_plasmon_and_onset": "along b", "lowest_plasmon_eV": 12.86, "interband_onset_eV": null, "reflectance_percent": {"450 nm": 46, "550 nm": 50, "633 nm": 52, "650 nm": 53}, "permittivity_at_633_nm": {"ε1": -1.8, "ε2": 15}, "interband_ε2": {"0.5 eV": 60, "0.75 eV": 51, "1 eV": 35, "1.25 eV": 28, "1.5 eV": 20, "2 eV": 15, "3 eV": 9.9, "5 eV": 6.1}, "plasmonic_quality_−ε1/ε2_at_633_nm": 0.12, "colour_CIELAB": {"L*": 76, "a*": 2, "b*": 4, "C*": 5}, "sunlight_absorbed_by_an_opaque_piece_percent": 45, "daylight_through_a_10_nm_film_percent": 34, "width_of_hyperbolic_range_eV": 0.0, "absorption_of_a_small_sphere_in_water_um2_per_um3": {"400 to 700 nm": 22, "700 to 1350 nm": 6.2}, "mean_interband_ε2_from_800_to_2500_nm": 37}, "ground_state": {"method": "r²SCAN", "program": "dft", "energy_above_hull_meV_per_atom": 72, "magnetic_order": "none"}, "notes_on_the_results": {"notes": ["The free electrons' plasma energy is 1.47 eV (1.4 along a, 1.7 along b and 1.2 along c). The plasmon is given for light polarised along b, where the crystal conducts best. That polarisation's ε₁ first rises through zero at 0.17 eV, but with an ε₂ of 128 that is too damped to count as a plasmon. The lowest zero that is sharp, or has little loss, is the plasmon at 12.86 eV.", "For light polarised along b, the ε₂ of the transitions between bands is already over 1 at 0.3 eV, the lowest energy that is looked at, so no onset is given. A clear window, in which it stays under 1 just above the plasmon, is looked for only where the plasmon lies under 5 eV.", "At 633 nm, depending on the polarisation, it reflects 50% along a, 52% along b and 55% along c, a contrast of 6 points by the unrounded values.", "The absorption of a small sphere of it in water has no strong, clear peak between 0.5 and 5 eV, but rises to 74 μm² per μm³ by 5 eV. The sphere's plasmon needs ε₁ near −3.5 and a small ε₂.", "From 3.11 eV to 4.24 eV, ε₁ is negative for one polarisation and positive for another, and that is the widest of several such stretches. But to count as hyperbolic it has to be larger in size than ε₂ in both, and no such range is 0.05 eV wide. Within that stretch it comes nearest at 3.52 eV, where ε is −0.56 + 9.0i along a, −2.5 + 8.3i along b and 1.7 + 6.6i along c."]}, "run_times": {"this_property": ["r²SCAN single point with independent-particle optics (18 atoms, 5×5×5 k-mesh, 303 bands, k·p interpolation between the k-points): 81 s on 16 vCPUs (AMD EPYC)."]}}